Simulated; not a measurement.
{"formula": "Zn3In5", "space_group": "P-1", "property": "Bader charges", "method": {"name": "r²SCAN, with Bader's analysis of the density", "program": "our DFT code", "known_error": "In our tests on over 100 crystals, our DFT code's and VASP's mean charges of an element differed by 0.01 e in the median, and by about 0.3 e at most, in perchlorates, where our DFT code's match a calculation with all the electrons."}, "notes": ["Sites are numbered by element in the order of the structure's list, and are given only where an element's atoms differ by 0.05 e or more.", "A Bader charge is not an oxidation state: in a salt it's usually smaller, and in an alloy it also counts how the atoms share the space.", "Our own script averages the atoms' charges, and gives any maximum of the density on a bond between two like atoms of a non-metal or metalloid to those atoms.", "Electrons between the atoms, as in an electride, count as an atom's unless the density has a maximum there."], "caution": "The crystal's structure or ground state is in some doubt; see the notes after the results.", "values": {"mean_charges_e": {"Zn": -0.19, "In": 0.11}, "charges_of_unlike_sites_e": {"Zn1": -0.24, "Zn2": -0.13, "Zn3": -0.2, "In1": 0.07, "In2": 0.18, "In3": 0.08, "In4": 0.16, "In5": 0.08}, "mean_basin_volumes_Å3": {"Zn": 18.6, "In": 25.3}}, "structure": {"cell": {"a": 7.307, "b": 7.288, "c": 7.148, "alpha": 82.74, "beta": 77.68, "gamma": 79.93}, "sites": [["Zn", "2i", 0.1837, 0.5073, 0.2176], ["Zn", "2i", 0.3513, -0.0172, 0.946], ["Zn", "2i", 0.2259, 0.9148, 0.6662], ["In", "2i", -0.1385, 0.1212, 0.6845], ["In", "2i", -0.0279, 0.7486, 0.9711], ["In", "2i", 0.2087, 0.5285, 0.6078], ["In", "2i", 0.3849, 0.1814, 0.375], ["In", "2i", 0.4535, 0.3541, 0.8871]], "relaxed_in": "r²SCAN", "starting_structure": "a calculated one from the Alexandria database"}, "ground_state": {"method": "r²SCAN", "program": "our DFT code", "energy_above_hull_meV_per_atom": 65, "magnetic_order": "none"}, "notes_on_the_results": {"notes": ["The remaining notes are on the crystal's structure and ground state.", "The crystal's relaxation moved far from the starting structure.", "Started from a learned potential's guess instead, DFT relaxes the crystal into another form, with space group P-1 and 22.43 Å³ per atom, which is 20 meV per atom lower, and which the energy above the hull doesn't count."]}, "run_times": {"this_property": ["Our DFT code, r²SCAN single point with Bader charges (16 atoms, 280 k-points): 33 s on 16 vCPUs (AMD EPYC)."]}}